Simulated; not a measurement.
{"formula": "LiAl2(OH)6Cl", "space_group": "P6_3/mcm", "property": "orbital make-up of the electronic states", "method": {"name": "r²SCAN+rVV10, with Löwdin's projections of the states", "program": "our DFT code", "known_error": "In our tests on 61 crystals, our DFT code and VASP agreed within 0.05 eV on a centre and 1 point on a share nine times in ten, but another choice of orbitals often changes a share by 10 to 60% of itself, and typically moves a centre by 0.1 eV, or by 0.3 for an early metal's d and 0.7 for a metal's p."}, "notes": ["Our DFT code projects the states on free atoms' orbitals, made orthogonal by Löwdin's method, and our own script averages over energy, so counts and shares are approximate.", "A shell's centre is the mean energy of the middle 80% of its filled states, over all its element's atoms, and its marks are the means around their 10% and 90% points. Its count includes its share of the bonds, so a formally empty shell has one too.", "What a shell has below the lowest energy that is counted, as in the 2s bands of N, O and F, is left out, so its count can be short.", "Energies are from the valence-band top, and states are counted down to −12 eV. A shell may have gaps between its marks, so its centre is a mean and needn't be a level. Weight in a distant band can pull a mark far out, and the centre too.", "The shares of the highest filled and the lowest empty state are means over any states that are degenerate with them. Those within 0.3 eV can differ, since a flatter band nearby can outweigh that state.", "The remaining notes are on the crystal's structure and ground state.", "The gap in r²SCAN+rVV10 is typically 20 to 30% too narrow, by our tests."], "caution": "Some of these results are doubtful; see the notes after them.", "structure": {"cell": {"a": 5.077, "c": 14.2}, "sites": [["Li", "2b", 0, 0, 0], ["Al", "4d", "1/3", "2/3", 0], ["O", "12k", 0.3656, 0, 0.0684], ["H", "12k", 0.3119, 0, 0.1338], ["Cl", "2a", 0, 0, 0.25]], "relaxed_in": "r²SCAN+rVV10", "starting_structure": "a calculated one from the Materials Project"}, "values": {"filled_shells": {"Al 3p": {"electrons_per_atom": 0.7, "centre_eV": -4.0, "lower_mark_eV": -7.0, "upper_mark_eV": -1.6}, "O 2p": {"electrons_per_atom": 5.2, "centre_eV": -2.8, "lower_mark_eV": -6.6, "upper_mark_eV": -0.5}, "H 1s": {"electrons_per_atom": 0.3, "centre_eV": -5.68, "lower_mark_eV": -7.5, "upper_mark_eV": -3.2}, "Cl 3p": {"electrons_per_atom": 5.6, "centre_eV": -0.25, "lower_mark_eV": -0.9, "upper_mark_eV": -0.1}}, "shares_within_0.3_eV_of_the_valence_band_top_percent": {"Cl 3p": 72, "O 2p": 26, "H 1s": 1, "the rest": 1}, "shares_within_0.3_eV_of_the_conduction_band_bottom_percent": {"H 1s": 37, "O 2p": 4, "Al 3p": 2, "the rest": 57}, "shares_of_the_highest_filled_state_percent": {"Cl 3p": 80, "O 2p": 19, "H 1s": 1, "the rest": 1}, "shares_of_the_lowest_empty_state_percent": {"H 1s": 38, "O 2p": 2, "the rest": 59}}, "ground_state": {"method": "r²SCAN+rVV10", "program": "our DFT code", "energy_above_hull_meV_per_atom": 0, "magnetic_order": "none"}, "notes_on_the_results": {"notes": ["The rest of the states lies in shells that aren't named, such as most elements' outer s, or in no orbital, as between the atoms. At the conduction-band bottom it is so large that the named shells are a poor description. Most metals' empty p shells aren't projected on, so their neighbours' counts and shares take in part of that weight."]}, "run_times": {"this_property": ["Our DFT code, r²SCAN+rVV10 single point with density of states (32 atoms, 108 k-points, 676-point k-mesh for the density of states): 12 s on 16 vCPUs (AMD EPYC)."]}}